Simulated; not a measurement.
{"formula": "CaCrTeO6", "space_group": "P-31c", "property": "a calculation that gave no result", "of": {"calculation": "the phonons' Boltzmann equation", "settings": {"functional": "r2SCAN", "temperature": 300, "grain": 100}}, "method": {"name": "the phonons' Boltzmann equation, for the crystal as relaxed in r²SCAN", "program": "dft"}, "notes": ["The remaining notes are on the crystal's structure and ground state.", "r²SCAN can choose the wrong magnetic order, or give one to a crystal that really has none."], "caution": "Some of these results are doubtful; see the notes after them.", "structure": {"cell": {"a": 5.083, "c": 10.082}, "sites": [["Ca", "2b", 0, 0, 0], ["Cr", "2c", "1/3", "2/3", 0.25], ["Te", "2d", "2/3", "1/3", 0.25], ["O", "12i", -0.0021, 0.373, 0.6444]], "relaxed_in": "r²SCAN", "starting_structure": "a calculated one from the Alexandria database"}, "ground_state": {"method": "r²SCAN", "program": "dft", "energy_above_hull_meV_per_atom": 17, "magnetic_order": "antiferromagnetic"}, "notes_on_the_results": {"notes": ["The conductivity isn't settled, since the fitted force constants miss the cubic forces by 36.2%, where the limit is 25%. That is a failure of the fit, which in a magnet or a metal can come of the electrons changing their state as the atoms move.", "The remaining notes are on the crystal's structure and ground state.", "In its magnetic order, a distortion strains the crystal by up to 1.7% and shifts atoms by up to 0.06 Å, which is averaged out in the structure that is given.", "Without a U, the gap in r²SCAN of a compound with moments on an open d shell can be several times too narrow."]}, "run_times": {"this_calculation": ["Drawing of randomly displaced supercells: 4 s on 4 vCPUs (Intel Xeon).", "r²SCAN single point, 44 runs (spin-polarised): from 96 s (108 atoms, 2×2×2 k-mesh) to 10 min (180 atoms, 2×2×2 k-mesh) on 16 vCPUs (AMD EPYC), summing to 2.2 h.", "PBEsol+U single point, 3 runs (36 atoms, spin-polarised): from 13 s (24 k-points) to 57 s (112 k-points) on 16 vCPUs (AMD EPYC), summing to 84 s.", "PBEsol+U search for the lowest filling of the orbitals (36 atoms, 12 k-points, spin-polarised, light settings): 3.1 min on 4 vCPUs (AMD EPYC).", "PBEsol+U relaxation (36 atoms, 24 k-points, spin-polarised, 8 steps): 25 s on 16 vCPUs (AMD EPYC).", "PBEsol+U single point with band energies, 2 runs (36 atoms, 112 k-points, spin-polarised): 49 s (bands at 33 k-points) and 72 s (bands at 69 k-points) on 16 vCPUs (AMD EPYC).", "PBEsol+U DFPT permittivity and Born charges with their ground state (36 atoms, 54 k-points, further k-points of its own for the field's response, spin-polarised): 2.7 min on 16 vCPUs (AMD EPYC).", "phono3py, harmonic phonons, after a fit of force constants to given forces (18 atoms, 405 q-points): 76 s on 16 vCPUs (AMD EPYC).", "Together these used 38 vCPU-hours."]}}